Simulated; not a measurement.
{"formula": "CsTmZnTe3", "space_group": "Cmcm", "property": "a U for most anions' p and metals' d shells, and the gap", "method": {"name": "ACBN0, starting from the crystal as relaxed in r²SCAN+rVV10", "program": "Octopus 16.4; Quantum ESPRESSO 7.5", "run_in": "PBEsol+U by ACBN0", "as_run": ["Octopus calculated a U, less its J, for each shell below, from its own orbitals and occupations by ACBN0, self-consistently in PBEsol, without spin or spin–orbit coupling and with no atom moved."], "by_quantity": ["band gap: PBEsol with ACBN0's U's"], "in_general": "ACBN0 gives most anions' p shells and most metals' filled or filling d shells a U, from their Hartree–Fock energy, self-consistently in PBEsol without spin–orbit coupling. Its orbitals aren't orthogonalised, which can change gaps by 1 eV. A magnet starts from its ground state's order, and its orbitals' states aren't searched. On 67 crystals, four magnetic, our tests missed measured gaps by 0.5 eV on average, and by up to 2.4. Octopus calculates the U's and the bands, and Quantum ESPRESSO checks the gap with the same U's. Our own scripts read the gaps from them.", "caveats": ["Our PAW files hold the 4f electrons of Tm in the core, as those of a trivalent ion, so its 4f moments and levels are left out unless a method treats that shell by name."]}, "notes": ["Octopus calculated a U, less its J, for each shell below, from its own orbitals and occupations by ACBN0, self-consistently in PBEsol, without spin or spin–orbit coupling and with no atom moved.", "The band edges were sought on the k-mesh, and at the ground state's own edges and nearest valleys.", "The 4f electrons of Tm are held in the core, so their levels are left out of the gap.", "The pseudopotential of Tm was made with PBE."], "values": {"band_gap_by_ACBN0_in_eV": 1.99, "mean_U_of_the_most_electronegative_anion's_p_shell_by_ACBN0_in_eV": 3.4}, "structure": {"cell": {"a": 4.346, "b": 16.742, "c": 11.509}, "sites": [["Cs", "4c", 0, 0.2549, 0.25], ["Tm", "4a", 0, 0, 0], ["Zn", "4c", 0, 0.5401, 0.25], ["Te", "4c", 0, 0.9419, 0.25], ["Te", "8f", 0, 0.3784, 0.5547]], "relaxed_in": "r²SCAN+rVV10", "starting_structure": "a measured one from the Crystallography Open Database"}, "notes_on_the_results": {"notes": ["Hubbard U: Zn 3d 18.38, Te1 5p 3.55 and Te2 5p 3.37 eV. No other shell gets one. A state counts towards a U by its share on that shell, so the U is smaller, often by half, where the shell's band mixes with another.", "Band gap: those U's give 1.99 eV (Quantum ESPRESSO, which checks it, gives 2.01 eV). It is direct. In plain PBEsol, on the same structure, the gap is 1.29 eV."]}, "run_times": {"this_calculation": ["Octopus, PBEsol ACBN0 self-consistent DFT+U ground state with a second run without U (12 atoms, 16 k-points, 26×52×68 real-space grid): 19 min on 16 vCPUs (Intel Xeon)."]}}